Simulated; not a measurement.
{"material": "amorphous Si₀.₉Ti₀.₁O₁.₇₁N₀.₁₉ on 4H-SiC", "family": "amorphous insulators on GaN and silicon carbide", "design": {"channel": "4H-SiC", "host": "Si", "guest": "Ti", "share": 0.1, "nitrogen": 0.1}, "what": "one cell of amorphous Si₀.₉Ti₀.₁O₁.₇₁N₀.₁₉", "formula": "Ti4N8O68Si36", "method": "Quenched from the melt with the learned potential PET-MAD, which also gave the vibrations, and relaxed with its cell in r²SCAN (our DFT code). The gap with vibrations is from one snapshot, so its difference from the gap at rest is noisy. A gap is at Γ. It passes over one filled level for every 20 anions, and up to as many empty ones that are spread over fewer than ten atoms. The optical permittivity is from r²SCAN in VASP.", "check_against_measurements": {"summary": "Barriers for holes were compared with 18 photoemission values from three groups, mostly of simple oxides on GaN. A change of insulator within one group's values was 0.63 eV off, against 1.03 eV for predicting no change, but among the metal oxides alone it was hardly better than predicting no change. Barriers for electrons failed the same check (1.6 eV off, no better than no change), and oxynitrides, the interface's own dipole and the other properties are unchecked.", "properties": {"barrier for holes": {"bar": "missed, with an error in a change of 0.63 eV, where 0.5 was allowed and predicting no change gives 1.03", "least_change_taken_as_resolved": "0.65 eV"}}, "failed": {"barrier for electrons": "an error in a change of 1.63 eV, against a bar of 0.50 and 1.60 for predicting no change"}}, "caveats": ["The hybrid's gaps of these glasses can miss those of real films by about 2 eV either way. Silica's is 9.9 eV against a measured 8.9 (Afanas'ev and Stesmans, 2000), and MgO's barriers on GaN are 2.3 eV for holes and 0.1 for electrons, against a measured 1.2 and 2.8 (Supardan and colleagues, 2019)."], "caution": "Some of these results are doubtful; see the notes after them.", "quench_ps": 14.1, "partly_crystallised": false, "density_g_cm3": 2.382, "optical_permittivity_zz": 2.455, "gap_ev": {"r2scan": 4.061, "hse06": 5.279, "dielectric_dependent_pbe0": 7.639, "dielectric_dependent_pbe0_with_vibrations": 6.92}, "cations": {"Si": {"anions_around": 4.0, "median_bond_angstrom": 1.626}, "Ti": {"anions_around": 4.5, "median_bond_angstrom": 1.831}}, "largest_force_left_ev_angstrom": 0.019, "structure_from_learned_potential": {"lattice_angstrom": [[11.894, 0.0, 0.0], [0.0, 11.894, 0.0], [0.0, 0.0, 11.894]], "sites_fractional": [["O", 0.7919, 0.2923, 0.172], ["N", 0.0638, 0.3519, 0.8816], ["O", 0.6876, 0.6235, 0.4095], ["O", 0.4234, 0.339, 0.0752], ["Si", 0.2093, 0.596, 0.4894], ["O", 0.6173, 0.2796, 0.983], ["O", 0.5333, 0.0424, 0.9948], ["Si", 0.9028, 0.9788, 0.1375], ["Si", 0.7866, 0.2431, 0.7654], ["Si", 0.5995, 0.8743, 0.5117], ["O", 0.2338, 0.1981, 0.8163], ["Si", 0.5986, 0.6469, 0.9846], ["Si", 0.0996, 0.959, 0.292], ["O", 0.3992, 0.8866, 0.0867], ["Si", 0.9441, 0.0813, 0.6947], ["O", 0.7928, 0.3877, 0.3644], ["Si", 0.7837, 0.7189, 0.4232], ["Si", 0.7417, 0.3971, 0.2403], ["Si", 0.9358, 0.3383, 0.949], ["Si", 0.9389, 0.0708, 0.4468], ["O", 0.2757, 0.4991, 0.1758], ["O", 0.8508, 0.1745, 0.669], ["O", 0.8942, 0.1067, 0.1806], ["O", 0.8982, 0.7097, 0.3414], ["Si", 0.2848, 0.8549, 0.7409], ["Si", 0.1126, 0.2515, 0.7875], ["O", 0.3925, 0.0979, 0.1601], ["N", 0.7002, 0.839, 0.4087], ["O", 0.6043, 0.3785, 0.2321], ["O", 0.336, 0.7096, 0.2016], ["O", 0.3966, 0.7954, 0.6886], ["Si", 0.901, 0.3148, 0.4068], ["O", 0.0275, 0.9389, 0.1769], ["O", 0.3999, 0.3292, 0.2969], ["O", 0.31, 0.0559, 0.9704], ["N", 0.1061, 0.6498, 0.2375], ["Si", 0.4297, 0.7154, 0.5798], ["Si", 0.4067, 0.7513, 0.0923], ["N", 0.5379, 0.4476, 0.4443], ["O", 0.8959, 0.9753, 0.0029], ["O", 0.4806, 0.8072, 0.49], ["O", 0.9794, 0.036, 0.572], ["O", 0.0393, 0.1376, 0.7723], ["O", 0.3048, 0.6606, 0.5609], ["O", 0.2258, 0.1987, 0.2693], ["Si", 0.894, 0.6682, 0.661], ["O", 0.8545, 0.984, 0.391], ["O", 0.6738, 0.1719, 0.7896], ["O", 0.926, 0.6455, 0.0903], ["O", 0.5553, 0.5174, 0.9935], ["N", 0.9921, 0.2882, 0.2914], ["O", 0.2329, 0.9795, 0.2671], ["Ti", 0.5595, 0.3867, 0.0683], ["Si", 0.1513, 0.4241, 0.9741], ["O", 0.2142, 0.3291, 0.0481], ["O", 0.869, 0.1879, 0.444], ["Ti", 0.6806, 0.7823, 0.7769], ["N", 0.0599, 0.0769, 0.3663], ["O", 0.091, 0.6603, 0.4629], ["O", 0.3547, 0.69, 0.9826], ["O", 0.7982, 0.9129, 0.198], ["Si", 0.5473, 0.0869, 0.391], ["Si", 0.8265, 0.5594, 0.0565], ["O", 0.7335, 0.6387, 0.0004], ["Si", 0.0876, 0.8011, 0.7686], ["O", 0.1359, 0.6944, 0.0206], ["O", 0.0783, 0.8459, 0.3624], ["O", 0.8653, 0.454, 0.9775], ["N", 0.2138, 0.7528, 0.8222], ["O", 0.9762, 0.2736, 0.062], ["O", 0.5695, 0.2209, 0.3949], ["O", 0.8538, 0.2525, 0.8836], ["O", 0.1153, 0.3143, 0.6687], ["O", 0.5386, 0.7157, 0.0874], ["Si", 0.7439, 0.9442, 0.3212], ["Si", 0.0884, 0.371, 0.5506], ["Si", 0.1061, 0.2112, 0.3433], ["Si", 0.2494, 0.6132, 0.246], ["O", 0.013, 0.7247, 0.6874], ["O", 0.4413, 0.1665, 0.826], ["Si", 0.9168, 0.2386, 0.1763], ["Si", 0.3226, 0.0994, 0.8419], ["O", 0.0719, 0.4912, 0.0647], ["Si", 0.5205, 0.3462, 0.3585], ["O", 0.7946, 0.6902, 0.7509], ["Si", 0.8401, 0.443, 0.6152], ["O", 0.2752, 0.5778, 0.3725], ["O", 0.4102, 0.0742, 0.3694], ["O", 0.7593, 0.8631, 0.8798], ["Si", 0.6153, 0.5441, 0.501], ["Ti", 0.5711, 0.1599, 0.8999], ["O", 0.8864, 0.9866, 0.7697], ["Si", 0.0585, 0.6213, 0.1045], ["O", 0.1345, 0.2808, 0.4566], ["N", 0.9442, 0.3851, 0.5239], ["O", 0.5334, 0.6245, 0.5871], ["O", 0.001, 0.8389, 0.8685], ["O", 0.578, 0.7067, 0.8639], ["O", 0.9208, 0.5363, 0.6714], ["O", 0.6421, 0.8478, 0.6405], ["Si", 0.2329, 0.6614, 0.9296], ["O", 0.223, 0.5242, 0.9098], ["O", 0.6393, 0.0327, 0.3015], ["O", 0.77, 0.5098, 0.1718], ["Si", 0.8863, 0.9128, 0.883], ["Si", 0.3171, 0.0863, 0.2714], ["Si", 0.0367, 0.7157, 0.35], ["O", 0.7273, 0.5005, 0.5701], ["O", 0.5733, 0.0098, 0.5014], ["O", 0.8457, 0.7149, 0.5443], ["Ti", 0.3071, 0.3507, 0.1721], ["O", 0.1681, 0.4803, 0.5459], ["O", 0.7853, 0.3671, 0.7143], ["O", 0.1592, 0.8878, 0.686], ["O", 0.3278, 0.9815, 0.7734], ["Si", 0.4116, 0.0167, 0.0518]]}, "structure_after_r2scan": {"lattice_angstrom": [[11.591, 0.207, 0.239], [0.207, 11.872, 0.007], [0.239, 0.007, 12.182]], "sites_fractional": [["O", 0.7928, 0.297, 0.173], ["N", 0.0773, 0.3495, 0.8838], ["O", 0.6861, 0.6215, 0.4161], ["O", 0.4418, 0.3378, 0.0885], ["Si", 0.2086, 0.5943, 0.4816], ["O", 0.6272, 0.2809, 0.9732], ["O", 0.5474, 0.0419, 0.9936], ["Si", 0.902, 0.9776, 0.1391], ["Si", 0.8032, 0.2452, 0.7704], ["Si", 0.5873, 0.8773, 0.5155], ["O", 0.2579, 0.2123, 0.8039], ["Si", 0.5999, 0.6467, 0.9788], ["Si", 0.1002, 0.9553, 0.286], ["O", 0.3962, 0.8912, 0.0729], ["Si", 0.968, 0.082, 0.6957], ["O", 0.789, 0.3924, 0.3618], ["Si", 0.7787, 0.7182, 0.4289], ["Si", 0.7326, 0.3977, 0.2443], ["Si", 0.9469, 0.3345, 0.9534], ["Si", 0.9383, 0.0689, 0.4522], ["O", 0.2844, 0.504, 0.17], ["O", 0.883, 0.1884, 0.6742], ["O", 0.8919, 0.1067, 0.1802], ["O", 0.8935, 0.7095, 0.3436], ["Si", 0.2743, 0.8569, 0.7493], ["Si", 0.1277, 0.2564, 0.7804], ["O", 0.4003, 0.0952, 0.1576], ["N", 0.6945, 0.8404, 0.4152], ["O", 0.5959, 0.371, 0.2391], ["O", 0.3316, 0.7182, 0.1961], ["O", 0.3844, 0.7931, 0.6881], ["Si", 0.8972, 0.3158, 0.4075], ["O", 0.0321, 0.9386, 0.1723], ["O", 0.3854, 0.3356, 0.3037], ["O", 0.3212, 0.0739, 0.9675], ["N", 0.1043, 0.6437, 0.2372], ["Si", 0.4188, 0.7153, 0.5797], ["Si", 0.4028, 0.7563, 0.0858], ["N", 0.5293, 0.4518, 0.4414], ["O", 0.8863, 0.969, 0.0084], ["O", 0.4699, 0.8087, 0.4932], ["O", 0.9836, 0.0311, 0.5722], ["O", 0.0717, 0.134, 0.762], ["O", 0.2947, 0.6601, 0.5581], ["O", 0.2244, 0.1943, 0.2635], ["Si", 0.8914, 0.6695, 0.6596], ["O", 0.8517, 0.9839, 0.402], ["O", 0.6994, 0.1598, 0.7926], ["O", 0.9176, 0.6316, 0.1085], ["O", 0.5603, 0.5164, 0.9887], ["N", 0.9907, 0.2856, 0.2913], ["O", 0.2367, 0.9736, 0.2572], ["Ti", 0.5785, 0.3882, 0.0671], ["Si", 0.1634, 0.4211, 0.9733], ["O", 0.2334, 0.3283, 0.0435], ["O", 0.8668, 0.1899, 0.45], ["Ti", 0.6709, 0.7961, 0.776], ["N", 0.059, 0.0721, 0.3642], ["O", 0.0853, 0.6582, 0.4586], ["O", 0.3504, 0.6946, 0.9817], ["O", 0.8021, 0.9123, 0.2097], ["Si", 0.5374, 0.0892, 0.3961], ["Si", 0.8208, 0.5554, 0.0583], ["O", 0.7387, 0.6402, 0.9921], ["Si", 0.0762, 0.7945, 0.7721], ["O", 0.1252, 0.6898, 0.0227], ["O", 0.0771, 0.8424, 0.3547], ["O", 0.8692, 0.4495, 0.9836], ["N", 0.2053, 0.7514, 0.8267], ["O", 0.9846, 0.2675, 0.0636], ["O", 0.5531, 0.2229, 0.4031], ["O", 0.8681, 0.2534, 0.885], ["O", 0.1137, 0.3237, 0.6666], ["O", 0.5376, 0.7151, 0.0822], ["Si", 0.7443, 0.9449, 0.331], ["Si", 0.0879, 0.3678, 0.5454], ["Si", 0.105, 0.2059, 0.3428], ["Si", 0.2532, 0.6163, 0.2423], ["O", 0.0148, 0.7192, 0.6839], ["O", 0.464, 0.1508, 0.8142], ["Si", 0.9199, 0.2373, 0.1773], ["Si", 0.3353, 0.1029, 0.8377], ["O", 0.0775, 0.4838, 0.067], ["Si", 0.5086, 0.349, 0.3607], ["O", 0.7929, 0.7056, 0.7517], ["Si", 0.8338, 0.4412, 0.6177], ["O", 0.282, 0.5868, 0.3663], ["O", 0.4026, 0.0715, 0.3651], ["O", 0.7426, 0.8894, 0.8689], ["Si", 0.6078, 0.5413, 0.5013], ["Ti", 0.5868, 0.1557, 0.8974], ["O", 0.9055, 0.0001, 0.7818], ["Si", 0.0559, 0.6126, 0.1101], ["O", 0.1309, 0.2692, 0.4564], ["N", 0.9405, 0.3863, 0.5209], ["O", 0.5252, 0.6231, 0.5881], ["O", 0.9781, 0.8223, 0.8685], ["O", 0.5757, 0.7114, 0.8642], ["O", 0.9112, 0.5359, 0.6709], ["O", 0.6289, 0.8515, 0.6405], ["Si", 0.2293, 0.6616, 0.932], ["O", 0.2303, 0.5245, 0.9106], ["O", 0.6391, 0.0371, 0.3109], ["O", 0.7393, 0.5047, 0.1605], ["Si", 0.8766, 0.9194, 0.8852], ["Si", 0.3175, 0.0811, 0.2648], ["Si", 0.0341, 0.7135, 0.3477], ["O", 0.7159, 0.4903, 0.5716], ["O", 0.5569, 0.0129, 0.5054], ["O", 0.8412, 0.7124, 0.5458], ["Ti", 0.3115, 0.3531, 0.1719], ["O", 0.1713, 0.4729, 0.5273], ["O", 0.7823, 0.3687, 0.7213], ["O", 0.1455, 0.8918, 0.7001], ["O", 0.3216, 0.9799, 0.7817], ["Si", 0.4189, 0.0213, 0.0461]]}, "notes_on_the_results": {"known_limit": "Against 12 measured cases on GaN and SiC, ten of this method's conduction edges were within about 0.8 eV, as often high as low. MgO's was about 3 eV too low, and that of an oxide of Al and Ti 1.5 eV too high. So a change in the barrier for electrons between insulators was no better than predicting none. "}, "run_times": ["r²SCAN and HSE06 on the channel's crystal in our DFT code (8 atoms): 8 s on 16 vCPUs (Intel Xeon).", "melt, quench and vibrations of the glass with PET-MAD, 6 runs (116 atoms): 2,760 to 3,113 s each on 4 vCPUs (AMD EPYC).", "r²SCAN relaxation of the glass in our DFT code, 6 runs (116 atoms): 142 to 260 s each on 16 vCPUs (AMD EPYC).", "levels of the glass in our DFT code, once with HSE06 and twice with dielectric-dependent PBE0, 6 runs (116 atoms): 180 to 379 s each on 16 vCPUs (AMD EPYC, Intel Xeon).", "melt and quench of the insulator on the channel with PET-MAD, 10 runs (290 atoms): 681 to 2,404 s each on 16 vCPUs (AMD EPYC, Intel Xeon).", "r²SCAN relaxation of the stack in our DFT code, 10 runs (386 atoms): 150 to 489 s each on 16 vCPUs (AMD EPYC, Intel Xeon)."]}